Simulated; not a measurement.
{"formula": "(NO)(IF5)(NO3)", "space_group": "P-1", "property": "effective masses", "method": {"name": "r²SCAN+rVV10 without spin–orbit coupling or phonons, as the bare bands' conductivity masses, averaged over each edge's carriers at 300 K", "program": "The DFT code and BoltzTraP2 26.3.1"}, "notes": ["A carrier's mass is the harmonic mean over directions.", "The distance to the next band is the least at one k-point, among the states within 0.1 eV of the edge.", "A density-of-states mass gives the effective density of states at 300 K, and can lie under the conductivity mass where a band isn't parabolic.", "Values are capped at 50 mₑ. A heavier mass is only rough, and the interpolation's noise can make it far too light.", "Coordinates of k are in the reciprocal axes of the conventional cell."], "caution": "Some of these results are doubtful; see the notes after them.", "values": {"electron_mass_mₑ": 5.4, "electron_masses_by_direction_mₑ": {"along a": 1.9, "along b": "over 50", "normal to the ab plane": "over 50"}, "electron_density_of_states_mass_mₑ": 8.2, "effective_density_of_conduction_states_at_300_K_per_cm3": 5.9e+20, "conduction_bottom_at": "zone-boundary point k = (0.5, −0.5, 0)", "distance_to_the_next_conduction_band_eV": 0.02, "hole_mass_mₑ": 17, "hole_masses_by_direction_mₑ": {"at 2° from b": 6.7, "at 4° from a": 48, "at 4° from the normal to the ab plane": "over 50"}, "hole_density_of_states_mass_mₑ": 15, "effective_density_of_valence_states_at_300_K_per_cm3": 1.5e+21, "valence_top_at": "zone-boundary point k = (0.5, 0, −0.5)", "distance_to_the_next_valence_band_eV": 0.0}, "structure": {"cell": {"a": 4.683, "b": 7.639, "c": 9.521, "alpha": 110.79, "beta": 97.34, "gamma": 89.83}, "sites": [["N", "2i", 0.0857, 0.3718, 0.3195], ["N", "2i", 0.3919, 0.7167, 0.5196], ["I", "2i", 0.4617, 0.821, 0.2081], ["O", "2i", 0.0366, 0.3312, 0.1973], ["O", "2i", 0.1971, 0.6745, 0.4066], ["O", "2i", 0.3826, 0.6434, 0.6175], ["O", "2i", 0.4099, 0.1693, 0.4683], ["F", "2i", 0.1573, 0.6505, 0.088], ["F", "2i", 0.1712, 0.0386, 0.7276], ["F", "2i", 0.3085, 1.0028, 0.1264], ["F", "2i", 0.343, 0.3924, 0.7776], ["F", "2i", 0.3944, 0.2573, 0.9745]], "relaxed_in": "r²SCAN+rVV10", "starting_structure": "a calculated one from the Materials Project"}, "ground_state": {"method": "r²SCAN+rVV10", "program": "dft", "energy_above_hull_meV_per_atom": 27, "magnetic_order": "none"}, "notes_on_the_results": {"notes": ["Electrons, whose edge lies at the zone-boundary point k = (0.5, −0.5, 0): 1.90 mₑ along a, 71 along b and 79 normal to the ab plane, with a harmonic mean of 5.43. Their density-of-states mass, with all bands and valleys, is 8.23 mₑ. At the edge's own wavevector, the next band lies 0.05 eV higher. Among the states within 0.1 eV of the edge, that vertical distance falls to about 0.02 eV.", "Holes, whose edge lies at the zone-boundary point k = (0.5, 0, −0.5): 6.66 mₑ at 2° from b, 48.1 at 4° from a and 320 at 4° from the normal to the ab plane, with a harmonic mean of 17.2. Their density-of-states mass, with all bands and valleys, is 15.2 mₑ. At the edge's own wavevector, the next band lies 0.13 eV lower. Among the states within 0.1 eV of the edge, that vertical distance falls to zero.", "HSE06 puts the valence top at Γ, so the holes' masses may differ from these.", "The remaining notes are on the crystal's structure and ground state.", "In our tests on crystals of molecules, so narrow a gap in r²SCAN+rVV10 was typically 25 to 40% narrower than HSE06's, which may itself be too narrow."], "on_the_method": {"known_error": "We have no test on crystals of molecules or on bands as narrow as its electrons' and holes', whose masses depend strongly on the functional, and whose real carriers often hop as small polarons."}}, "run_times": {"this_property": ["r²SCAN+rVV10 single point with band energies, 5 runs (24 atoms, 30 k-points): from 12 s (bands at 98 k-points) to 23 s (bands at 219 k-points) on 16 vCPUs (AMD EPYC), summing to 92 s.", "BoltzTraP2, band interpolation and Boltzmann transport (24 atoms, 6 bands, 571 irreducible k-points): 11 s on 4 vCPUs (AMD EPYC).", "Together these used 25 vCPU-minutes."]}}